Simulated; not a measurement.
{"formula": "ZrCd3", "space_group": "Pm-3m", "property": "orbital make-up of the electronic states", "method": {"name": "r²SCAN, with Löwdin's projections of the states", "program": "our DFT code", "known_error": "In our tests on 61 crystals, our DFT code and VASP agreed within 0.05 eV on a centre and 1 point on a share nine times in ten, but another choice of orbitals often changes a share by 10 to 60% of itself, and typically moves a centre by 0.1 eV, or by 0.3 for an early metal's d and 0.7 for a metal's p."}, "notes": ["Our DFT code projects the states on free atoms' orbitals, made orthogonal by Löwdin's method, and our own script averages over energy, so counts and shares are approximate.", "A shell's centre is the mean energy of the middle 80% of its filled states, over all its element's atoms, and its marks are the means around their 10% and 90% points. Its count includes its share of the bonds, so a formally empty shell has one too.", "In our tests against measurement (in arXiv:1505.05245 and arXiv:2007.11150), r²SCAN put the d states of Zn and Cd 1.6 to 3.2 eV too high.", "Energies are from the Fermi level, and states are counted down to −17 eV. A shell may have gaps between its marks, so its centre is a mean and needn't be a level. Weight in a distant band can pull a mark far out, and the centre too.", "Densities of states are of both spins, and are converged to about 5%, except beside narrow peaks and in dips. Those at the Fermi level are averaged over about 0.1 eV, so beside a steep edge they take in its tail.", "The rest of the states lies in shells that aren't named, such as most elements' outer s, or in no orbital, as between the atoms. Most metals' empty p shells aren't projected on, so their neighbours' counts and shares take in part of that weight."], "caution": "The crystal's structure or ground state is in some doubt; see the notes after the results.", "structure": {"cell": {"a": 4.388}, "sites": [["Zr", "1a", 0, 0, 0], ["Cd", "3c", 0, 0.5, 0.5]], "relaxed_in": "r²SCAN", "starting_structure": "a measured one from the Crystallography Open Database"}, "values": {"filled_shells": {"Zr 4d": {"electrons_per_atom": 3.8, "centre_eV": -1.25, "lower_mark_eV": -4.8, "upper_mark_eV": -0.2}, "Cd 4d": {"electrons_per_atom": 10.0, "centre_eV": -8.9, "lower_mark_eV": -9.4, "upper_mark_eV": -8.4}}, "states_at_the_fermi_level_per_eV_per_atom": 0.73, "mean_states_per_eV_per_atom_in_ranges_from_the_fermi_level": {"−1.5 to 0 eV": 0.66, "−0.3 to 0 eV": 0.55, "0 to 0.3 eV": 0.68, "0 to 1.5 eV": 0.37}, "shares_at_the_fermi_level_percent": {"Zr 4d": 72, "Cd 4d": 2, "the rest": 26}, "states_at_the_fermi_level_per_eV_per_atom_of_its_element": {"Zr 4d": 2.12, "Cd 4d": 0.015}}, "ground_state": {"method": "r²SCAN", "program": "our DFT code", "energy_above_hull_meV_per_atom": 0, "magnetic_order": "antiferromagnetic", "kind_of_order_is_decided_in_this_method": false}, "notes_on_the_results": {"notes": ["Within 1.5 eV of the Fermi level the density of states, per eV and atom and averaged over about 0.1 eV, is highest (1.07) at −0.55 eV. It stays above half of that from −1.23 to −0.23 eV. Within 1.5 eV of the Fermi level it is lowest (0.20) at +1.45 eV.", "The remaining notes are on the crystal's structure and ground state.", "The crystal's relaxation began in space group P4/mmm with 4 atoms in the primitive cell, and ended within 0.03 Å of the higher symmetry of space group Pm-3m.", "The magnetic order is undecided, since the lowest states are too close to rank with confidence. Only some starts reach its moments, and DFT often gives such a metal moments that the real one lacks, so this one's may not be real."]}, "run_times": {"this_property": ["Our DFT code, r²SCAN single point with density of states (8 atoms, 8×8×8 k-mesh, 15×15×15 k-mesh for the density of states, spin-polarised): 28 s on 16 vCPUs (AMD EPYC)."]}}